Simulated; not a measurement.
{"formula": "CsHgCl2", "space_group": "I4/mmm", "property": "plasma frequency and Fermi velocity", "method": {"name": "r²SCAN+rVV10", "program": "The DFT code and BoltzTraP2 26.3.1", "known_error": "In our tests on 28 metals, its plasma frequencies missed the measured ones by 13% in the median and were mostly too high, most of all in the magnets Fe and FeSn, at 1.7 and 2.6 times the measured."}, "notes": ["The remaining notes are on the crystal's structure and ground state.", "The ground state's two gaps alone don't show whether spin–orbit coupling has inverted the bands."], "caution": "Some of these results are doubtful; see the notes after them.", "values": {"plasma_frequency_eV": null, "rms_fermi_velocity_1e5_m_per_s": null, "resistivity_times_mean_free_path_1e-16_ohm_m2": null}, "structure": {"cell": {"a": 7.481, "c": 9.202}, "sites": [["Cs", "4c", 0, 0.5, 0], ["Hg", "4e", 0, 0, 0.1444], ["Cl", "8f", 0.25, 0.25, 0.25]], "relaxed_in": "r²SCAN+rVV10", "starting_structure": "a calculated one from the Alexandria database"}, "ground_state": {"method": "r²SCAN+rVV10", "program": "dft", "energy_above_hull_meV_per_atom": 49, "magnetic_order": "none"}, "notes_on_the_results": {"notes": ["BoltzTraP2 interpolated the bands from 10206 irreducible k-points. The sums over the Fermi surface are at 300 K, without spin–orbit coupling. The plasma frequency is Drude's, unscreened. All electrons are taken to have one mean free path λ, which isn't calculated. Correlations that make electrons heavier are left out. The figures below failed a check, so they are only a guide, and aren't given as values.", "The plasma frequency is 0.18 eV in the ab plane and 0.48 along c, with a root mean square of 0.31. The root-mean-square velocity is 5.59 × 10⁵ m/s. On their own k-mesh, these sums have 0.004 states per eV and atom at the Fermi level.", "The resistivity times λ is 7800 × 10⁻¹⁶ Ω m² in the ab plane and 1300 along c, with a harmonic mean of 3000. A product of over 999 isn't given as a value, since it is only rough, and the k-mesh's noise can make it far too low.", "With under 0.02 states per eV and atom at the Fermi level the sums are unsure, since the k-meshes may miss or misjudge such small pockets of carriers. The valence and conduction bands overlap by next to nothing, if at all, so the number of carriers depends strongly on the temperature.", "A plasma frequency under 0.2 eV may be mostly the k-mesh's noise.", "The remaining notes are on the crystal's structure and ground state.", "The crystal's relaxation began in space group I4mm with 8 atoms in the primitive cell, and ended within 0.03 Å of the higher symmetry of space group I4/mmm.", "The ground state's bands, in r²SCAN+rVV10, touch or overlap only slightly, and that functional can close a real gap."]}, "run_times": {"this_property": ["r²SCAN+rVV10 single point with band energies (8 atoms, 5×5×5 k-mesh, bands at 40 k-points): 27 s on 4 vCPUs (Intel Xeon).", "r²SCAN+rVV10 single point with band energies, 17 runs (8 atoms, 5×5×5 k-mesh): from 11 s (bands at 102 k-points) to 2.6 min (bands at 2,041 k-points) on 16 vCPUs, summing to 15 min.", "BoltzTraP2, band interpolation and Boltzmann transport, 5 runs (8 atoms, 2 bands): from 2 s (40 irreducible k-points) to 10 s (1,330 irreducible k-points) on 4 vCPUs (Intel Xeon), summing to 21 s.", "BoltzTraP2, band interpolation and Boltzmann transport, 2 runs (8 atoms, 2 bands): 59 s (3,610 irreducible k-points) and 7.2 min (10,206 irreducible k-points) on 32 vCPUs (AMD EPYC).", "Together these used 8.3 vCPU-hours."]}}